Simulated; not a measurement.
{"formula": "Mg2TiRh4In", "space_group": "P4/mmm", "property": "plasma frequency and Fermi velocity", "method": {"name": "r²SCAN", "program": "The DFT code and BoltzTraP2 26.3.1", "known_error": "In our tests on 28 metals, its plasma frequencies missed the measured ones by 13% in the median and were mostly too high, most of all in the magnets Fe and FeSn, at 1.7 and 2.6 times the measured."}, "notes": ["BoltzTraP2 interpolated the bands from 168 irreducible k-points. The sums over the Fermi surface are at 300 K, without spin–orbit coupling. The plasma frequency is Drude's, unscreened. All electrons are taken to have one mean free path λ, which isn't calculated. Correlations that make electrons heavier are left out."], "values": {"plasma_frequency_eV": 3.91, "rms_fermi_velocity_1e5_m_per_s": 5.97, "resistivity_times_mean_free_path_1e-16_ohm_m2": 21.4, "lowest_plasma_frequency_eV": 3.76, "highest_plasma_frequency_eV": 4.2, "resistivity_times_mean_free_path_along_best_axis_1e-16_ohm_m2": 19.6, "resistivity_times_mean_free_path_along_worst_axis_1e-16_ohm_m2": 22.3}, "structure": {"cell": {"a": 4.371, "c": 6.288}, "sites": [["Mg", "1a", 0, 0, 0], ["Mg", "1d", 0.5, 0.5, 0.5], ["Ti", "1b", 0, 0, 0.5], ["Rh", "4i", 0, 0.5, 0.2608], ["In", "1c", 0.5, 0.5, 0]], "relaxed_in": "r²SCAN", "starting_structure": "a calculated one from the Open Quantum Materials Database"}, "ground_state": {"method": "r²SCAN", "program": "dft", "energy_above_hull_meV_per_atom": 0, "magnetic_order": "none"}, "notes_on_the_results": {"notes": ["The plasma frequency is 3.76 eV in the ab plane and 4.20 along c, with a root mean square of 3.91. On their own k-mesh, these sums have 0.25 states per eV and atom at the Fermi level.", "The resistivity times λ is 22.3 × 10⁻¹⁶ Ω m² in the ab plane and 19.6 along c, with a harmonic mean of 21.4."]}, "run_times": {"this_property": ["r²SCAN single point with band energies, 2 runs (8 atoms, 392 k-points): 12 s (bands at 75 k-points) and 18 s (bands at 168 k-points) on 4 vCPUs (AMD EPYC).", "r²SCAN single point with band energies (8 atoms, 392 k-points, bands at 320 k-points): 12 s on 16 vCPUs (AMD EPYC).", "BoltzTraP2, band interpolation and Boltzmann transport, 2 runs (8 atoms, 6 bands): 11 s (168 irreducible k-points) and 13 s (75 irreducible k-points) on 4 vCPUs (AMD EPYC).", "Together these used 6.8 vCPU-minutes."]}}